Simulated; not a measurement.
{"film": "amorphous In–Ga–Zn oxide (In:Ga:Zn = 2:1:2)", "defect": "one Cl in place of an O", "series": "Cl atoms in place of O in amorphous In–Ga–Zn oxide (In:Ga:Zn = 2:1:2), from site to site", "method": "Plane-wave PAW DFT in our DFT code, at the one k-point (¼, ¼, ¼) and at the film's own fixed lattice. r²SCAN found the structures, with the middle of a smooth cutoff at 330 eV in the searches and then at 540 eV. HSE06, DD-PBE0 and HISS are single points at those structures, at 510 eV. DD-PBE0 has 1/ε∞ = 0.265 of exact exchange, by the film's calculated ε∞, and HISS is a double range-separated hybrid. An even number of electrons was relaxed without spin, and then tested for a lower magnetic state in r²SCAN, but not in the hybrids. \"HSE06, relaxed\" is no single point, but has each structure converged again in HSE06. At each charge DFT relaxed starting structures about the site. Where a first round of those gave a form of the wanted sort, with an even number of electrons, a learned potential proposed more. The lowest form of that sort was taken, which needn't be the lowest in the cell. Where hops were searched, it then settled, step by step, into any lower minimum that it reaches with its charge kept, either over less than 0.2 eV or, if that minimum is no hop away, by a way no higher than its lowest hop. The film wasn't annealed about it. At +1 it's the ion Cl⁻ at the chosen O's site, or within 2.5 Å of it. At −1, r²SCAN searched for a form that traps two further electrons on metals, of which one lies within 4.2 Å of that site or of the ion. Where there is none, or the level (+1/−1) lies over the conduction edge, it's a shallow donor as far as this search shows, and any such trap is at most metastable. Its starts had the ion at or beside its site, so that form and level are for an ion that has had no time to diffuse away. Parting into a neutral vacancy and a distant ion is often lower, and is estimated apart, where both were calculated. That adds the vacancy's formation energy to that of the added ion that is its cell's lowest in r²SCAN, with no interaction or barrier. Charge 0 wasn't searched, since all three traps of one electron that we tested gave it to the band in a larger cell. A formation energy has the Fermi level at the same method's conduction edge, counts Cl from ½Cl₂ and O from ½O₂ at rest, and has Kumagai and Oba's correction for a charge's images. A level (q/q′) is the Fermi level at which those charges' lowest forms tie. Unless they say otherwise, levels are counted from the same method's conduction edge in the perfect cell, with its atoms at rest, so a positive one is in the band. The valence edge is that cell's highest filled level, and a level under it means that the holes would rather be in the band. Two charges' forms may lie at different places, and what is calculated from both then includes the energy of that move. The edges are from a 2×2×2 mesh through Γ. Electrons that spread over more than a quarter of the atoms are the band's, and give no value. Atoms' charges and spins, lengths and harmonic wavenumbers are r²SCAN's, the last with all but the defect's own atoms held. A free energy adds the ideal gases, those atoms' modes and an O₂'s spin states, less the chosen O's three modes for each O of the film that those atoms include or replace, and no other change in the film's vibrations or edges. To see whether the glass itself had relaxed, each of r²SCAN's forms was undone and relaxed, which can miss a gain. A form one hop away wasn't, and may include one. It's the end of a hop that was recorded, and others may end lower. In, Ga and Zn count as bonded to O, F or N within 2.65, 2.35 and 2.5 Å, and to Cl within 0.35 more. Two anions are bonded within 2.1 Å, or 2.3 with Cl. A metal's count of O leaves out an added O₂. Its bond to O is broken or made if it passes that length by 0.15 Å on both sides. Coordinates are in Å from the middle of the defect's anions, or from the O that has most of a lone hole, as are a form's distances to the chosen site and to other forms. The film's change leaves out any atom that is added or taken out, with its bonds.", "film's_making": "The film is modelled by 7 cubic, periodic and stoichiometric cells of 161 atoms, with no surface and no hydrogen of their own. A learned potential cooled each from a melt, at 10 K/ps from 1,900 to 700 K, at no pressure. 1 more of this film's cells was dropped for beginning to crystallise. r²SCAN relaxed the cells to zero pressure, though a cube keeps a shear stress of about 1 GPa, and aged them: it put a vacancy (neutral, and +2) or a proton at each O, or a hydride beside each metal atom, relaxed, undid that and relaxed again, and kept any form that was over 0.04 eV lower with no O–O or metal–metal bond. A wider search can still find lower ones. A sputtered or ALD film isn't made so, and its structure may differ.", "known_errors": "At 30 sites of ten such defects in three compositions, r²SCAN's search was repeated with up to twice the starts and other random shakes. Of their 55 forms, 51 kept their energy within 0.05 eV. The other four differed by 0.3 to 0.5 eV (20 to 35% of r²SCAN's mean gap), two each way, so a search can miss a lower form. The two that fell were among the five traps beside F or Cl, so the level (+1/−1) may well be too high, there by 0.15 eV. In cells four times as large, relaxed again in r²SCAN at the lower cutoff and with no new search, 55 formation energies moved by 0.13 eV, and 39 levels by 0.12 (root mean squares; both about 9% of that gap). Those of charged added O, of two holes and of two trapped electrons moved by up to 0.5. At the same structures, 16 r²SCAN levels differed in VASP by 0.04 eV, and 47 formation energies by 0.08 (root mean squares; 3 and 6% of that gap). At 15 sites this defect's formation energy at +1 was higher there, by 0.13 eV (9%) on average, for a reason that we haven't traced. From each method's conduction edge, 27 two-electron levels of added O, and of N, F or Cl in an O's place, lay on average 0.60 eV higher in r²SCAN than in the RPA with G₀W₀'s edge, and 0.42 higher in HSE06 (20 and 14% of G₀W₀'s gap). DD-PBE0's and HISS's differed from the RPA's by 2 and 4% of it (root mean squares).", "lab_check": "No energy or level of this defect in an amorphous film was compared with a measurement, so those and their trends with composition are unchecked. In crystals, the enthalpies of making ZnCl₂, GaCl₃ and InCl₃ from their metals' oxides and Cl₂, with O₂ given off, were compared with measured ones, at 298 K and with r²SCAN's harmonic modes. HSE06's were 0.06 eV off for each Cl (a root mean square; 25% of these small enthalpies), within our bar of 0.2 eV, r²SCAN's 28%, DD-PBE0's 24% and HISS's 9%. HSE06's changes between metals were off by 12% of the measured changes, within our bar of 50%. None has dispersion, which would lower these open crystals, so errors may cancel there. HSE06's gap of amorphous InGaZnO₄ is 21% under measured ones, and DD-PBE0's and HISS's are 8 to 9% over.", "cell": {"atoms": "In28 Ga14 Zn28 O91", "side_Å": 12.69, "film's_density_g/cm³": 6.03}, "site": "cell 7, site 105 (In2Zn), an O that was chosen at random, apart from its cell's others", "that_O_in_the_perfect_film": {"its_metals_(and_how_many_O_each_has)": "Zn at 1.98 Å (4 O), In at 2.08 Å (5 O), In at 2.09 Å (6 O)", "Bader_charge_e": -1.29, "electron's_potential_energy_over_the_mean_at_O_eV": 0.25, "atoms_within_3.5_Å_of_it_xyz": "O 0.00 0.00 0.00; Zn -1.04 0.06 1.68; In 2.06 0.13 -0.23; In -1.43 -0.74 -1.34; Zn -0.48 2.39 -0.79; O -2.02 1.32 -1.35; O -2.65 -0.63 0.72; O 1.54 2.30 -0.66; O 2.06 -2.03 0.44; O 0.02 -0.89 2.90; O 0.20 -2.52 -1.88; O -1.97 1.77 1.92; Zn 0.94 -2.34 2.11; O 2.48 -0.32 -2.22; O -0.43 -0.36 -3.32; Ga 1.14 -1.30 -2.98"}, "cell's_gap_eV": {"r²SCAN": 1.11, "HSE06": 2.23, "DD-PBE0": 3.07, "HISS": 3.14, "HSE06, relaxed": 2.27}, "calculated_static_permittivity_in_the_correction": 13.2, "charges": [{"charge": "+1", "starting_structures": "26, of which 1 went to another place or bonding", "it_is": "a chloride ion", "its_anions": [{"atom": "Cl", "its_metals_(and_how_many_O_each_has)": "In at 2.59 Å (5 O), Zn at 2.66 Å (3 O), Zn at 2.74 Å (4 O), In at 2.76 Å (5 O)", "Bader_charge_e": -0.66}], "from_the_chosen_site_Å": 0.46, "film's_change": {"furthest_move": "In by 0.98 Å", "move_over_0.5_Å": "1 In, 3 O and 1 Zn", "bonds_broken": "2 In–O and 1 Zn–O", "bonds_made": "3 In–O and 1 Ga–O"}, "atoms_within_3.5_Å_xyz": "Cl 0.00 0.00 0.00; In -1.81 -0.82 -1.65; Zn -1.86 0.04 1.91; Zn -0.67 2.43 -1.07; In 2.61 0.34 -0.83; O 1.65 -2.34 0.32; O 1.40 2.31 -1.02; O -0.60 -1.02 2.74; O -2.22 1.27 -1.57; Zn 0.35 -2.39 1.84; O -2.98 -0.66 0.43; O -0.15 -2.51 -2.10; O 3.08 1.21 1.03", "its_own_atoms'_wavenumbers_cm⁻¹": [227, 200, 155], "formation_energy_eV": {"r²SCAN": 0.86, "HSE06": 1.18, "DD-PBE0": 1.53, "HISS": 1.66, "HSE06, relaxed": 1.22}, "of_which_the_images'_correction_in_r²SCAN_eV": 0.11, "to_add_for_a_free_energy_eV": {"against": "1 bar of Cl₂ and 0.2 bar of O₂", "100 °C": -0.04}}, {"charge": "−1", "starting_structures": "46, of which 29 shared their charge with a band, or had no bond to hold it and 1 trapped their charge on other atoms", "it_is": "a chloride ion, with two electrons trapped near it", "its_anions": [{"atom": "Cl", "its_metals_(and_how_many_O_each_has)": "Zn at 2.52 Å (3 O), In at 2.60 Å (5 O)", "Bader_charge_e": -0.7}], "trapped_electrons": {"of_the_highest_filled_level": "In with 4 O has 21% (and gains 0.65 e), In with 5 O has 16% (and gains 0.46 e)", "closest_of_those_metals": "In–In at 3.12 Å, against 3.76 in the perfect film"}, "from_the_chosen_site_Å": 3.53, "film's_change": {"furthest_move": "O by 0.78 Å", "move_over_0.5_Å": "1 O"}, "atoms_within_3.5_Å_xyz": "Cl 0.00 0.00 0.00; Zn -1.96 -1.03 -1.20; In -0.79 1.66 1.83; O -1.19 -2.58 -0.50; Zn -1.33 2.22 -1.49; In -0.91 -2.49 1.51; O 0.49 2.66 -1.48; Zn 3.04 -0.89 -0.15; O 0.26 0.23 3.15; O -2.78 0.72 -1.36; O 2.42 -0.07 -2.10; O 1.07 2.54 1.67; O 2.85 -0.22 1.64; Ga 1.80 1.72 -2.32; Ga 1.63 -0.98 2.82; O -2.06 2.78 0.26", "its_own_atoms'_wavenumbers_cm⁻¹": [232, 170, 146], "trapped_electrons'_Kohn–Sham_level_from_the_conduction_edge_eV": {"r²SCAN": -0.52, "HSE06": -1.11, "DD-PBE0": -1.88, "HISS": -1.63, "HSE06, relaxed": -1.21}, "formation_energy_eV": {"r²SCAN": 2.2, "HSE06": 2.13, "DD-PBE0": 1.78, "HISS": 2.01, "HSE06, relaxed": 2.1}, "of_which_the_images'_correction_in_r²SCAN_eV": 0.08, "to_add_for_a_free_energy_eV": {"against": "1 bar of Cl₂ and 0.2 bar of O₂", "100 °C": -0.05}}], "between_the_charges'_forms_in_r²SCAN_Å": {"+1 and −1": 3.2}, "levels_from_the_conduction_edge_eV": {"(+1/−1)": {"r²SCAN": 0.67, "HSE06": 0.48, "DD-PBE0": 0.12, "HISS": 0.17, "HSE06, relaxed": 0.44}}, "stablest_of_these_charges_at_the_conduction_edge,_before_any_hop": {"r²SCAN": "+1", "HSE06": "+1", "DD-PBE0": "+1", "HISS": "+1", "HSE06, relaxed": "+1"}, "those_methods_agree_on_it": true, "formation_energy_of_this_site's_bare_vacancy,_before_any_settling_elsewhere,_by_charge_eV": {"+2": {"r²SCAN": 2.74, "HSE06": 2.94, "DD-PBE0": 3.7, "HISS": 4.08, "HSE06, relaxed": 2.99}, "0": {"r²SCAN": 3.45, "HSE06": 3.14, "DD-PBE0": 3.17, "HISS": 3.41, "HSE06, relaxed": 3.08}}, "energy_of_filling_it_from_½Cl₂,_with_electrons_at_the_conduction_edge_eV": {"from charge 0 to +1": {"r²SCAN": -2.59, "HSE06": -1.96, "DD-PBE0": -1.64, "HISS": -1.75, "HSE06, relaxed": -1.87}, "from charge +2 to +1": {"r²SCAN": -1.88, "HSE06": -1.76, "DD-PBE0": -2.17, "HISS": -2.42, "HSE06, relaxed": -1.77}}, "if_it_parts_into_that_vacancy_and_a_distant_ion": {"added_ions_compared_in_this_cell": 1, "formation_energy_of_the_lowest_at_−1_eV": {"r²SCAN": -1.42, "HSE06": -1.27, "DD-PBE0": -1.67, "HISS": -1.84, "HSE06, relaxed": -1.3}, "its_sum_with_the_neutral_vacancy's_eV": {"r²SCAN": 2.04, "HSE06": 1.86, "DD-PBE0": 1.5, "HISS": 1.56, "HSE06, relaxed": 1.78}, "that_sum_over_the_searched_form_at_−1_eV": {"r²SCAN": -0.16, "HSE06": -0.27, "DD-PBE0": -0.28, "HISS": -0.44, "HSE06, relaxed": -0.31}, "level_(+1/−1)_with_that_sum,_from_the_conduction_edge_eV": {"r²SCAN": 0.59, "HSE06": 0.34, "DD-PBE0": -0.02, "HISS": -0.05, "HSE06, relaxed": 0.28}, "note": "The bare vacancy is shallow in r²SCAN, so the band may take its electrons."}, "notes": ["At charge +1, this is the form into which it settled while its hops were searched, 0.09 eV under the first search's lowest in r²SCAN. ", "At charge −1, in r²SCAN, the highest filled level lies within 0.55 eV of the conduction edge, so in a larger cell the band may take its electrons.", "At charge −1 the ion lies 3.5 Å from its site, so that form may be better seen as an added ion near a neutral vacancy.", "In r²SCAN, HSE06, DD-PBE0, HISS and relaxed HSE06 it's a shallow donor here, unless the ion can leave its site behind, and this form at −1 is at most metastable."], "note_on_the_runs": "A run of rough relaxations has up to four, with the time of all and the steps of the longest.", "run_times": ["rough r²SCAN relaxations of a search, in our DFT code, 37 runs (161 atoms): 102 to 1,776 s each on 4 vCPUs (AMD EPYC, Intel Xeon).", "relaxations with a learned potential, and not DFT (161 atoms): 5 s on one shared H100.", "r²SCAN relaxation and single point, in our DFT code, 4 runs (161 atoms): 273 to 986 s each on 8 vCPUs (AMD EPYC, AMD EPYC 9755, Intel Xeon).", "single points in HSE06, DD-PBE0, HISS, with the search for lower states, in our DFT code, 3 runs (161 atoms): 38 to 69 s each on one H100.", "HSE06 relaxation and single point, in our DFT code, 3 runs (161 atoms): 25 s each on one H100.", "r²SCAN force constants by finite differences, in our DFT code, 4 runs (161 atoms): 158 to 464 s each on 8 vCPUs (AMD EPYC, Intel Xeon).", "the molecule Cl₂ in each method, with its modes, in our DFT code (2 atoms): 120 s on 8 vCPUs (AMD EPYC).", "the molecule O₂ in each method, in our DFT code (2 atoms): 48 s on one H200.", "rough r²SCAN relaxations of a search, in our DFT code (161 atoms): 15 s on one H100.", "r²SCAN relaxation and single point, in our DFT code (161 atoms): 20 s on one H200.", "single points in HSE06, DD-PBE0, HISS, with the search for lower states, in our DFT code (161 atoms): 41 s on one H200.", "HSE06 relaxation and single point, in our DFT code (161 atoms): 20 s on one H200.", "single points in r²SCAN, HSE06, DD-PBE0, HISS, with the search for lower states, in our DFT code (161 atoms): 128 s on one H200.", "single points in HSE06, with the search for lower states, in our DFT code (161 atoms): 36 s on one H200."]}